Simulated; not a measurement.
{"formula": "Sc2Pd3Au2", "space_group": "C2/m", "property": "optical response and colour of a metal", "method": {"name": "r²SCAN", "program": "dft", "known_error": "In our tests on 21 metals, its reflectance near 633 nm missed the measured one by 4 percentage points in the median, but by 19 to 28 in copper, TiN and AuAl₂, and in an earlier test by 38 in VN."}, "notes": ["The spectrum is that of independent particles, without local fields or spin–orbit coupling. The free electrons' damping isn't calculated, but taken as 0.1 eV. The transitions between bands are smeared by 0.1 eV, and their lifetimes, which would smooth peaks and dips, are left out.", "A reflectance is a flat surface's at normal incidence, and the colour is that of its mirror reflection in daylight. They and ε are means over polarisations. The film is free-standing and has that mean ε, and the sunlight is AM1.5G. The sphere is far smaller than the wavelength, and a value for a range is a mean over photon energy. The dip is the lowest clear local minimum from 390 to 750 nm, and its place is only rough.", "r²SCAN puts the filled d bands of Au too high, so any transitions from them begin too low, in a true metal by some tenths of an eV.", "The lowest plasmon is taken as the first energy at which ε₁ rises through zero with an ε₂ under 2, or under 5 if that zero is sharp. The strongest peak of energy loss can lie far higher. Over 8 eV ε₁ often grazes zero, so the plasmon can be many eV wide, and another zero could have counted. Its energy hasn't been tested against measurement."], "structure": {"cell": {"a": 9.214, "b": 3.929, "c": 6.546, "beta": 96.75}, "sites": [["Sc", "4i", 0.4196, 0, 0.2585], ["Pd", "2a", 0, 0, 0], ["Pd", "4i", 0.2861, 0, 0.8604], ["Au", "4i", 0.1371, 0, 0.4209]], "relaxed_in": "r²SCAN", "starting_structure": "a calculated one from the Alexandria database"}, "values": {"unscreened_plasma_energy_of_free_electrons_eV": 3.7, "least_unscreened_plasma_energy_over_polarisations_eV": 3.21, "polarisation_of_plasmon_and_onset": "in the direction in which the crystal conducts best", "lowest_plasmon_eV": 10.43, "interband_onset_eV": null, "reflectance_percent": {"450 nm": 46, "550 nm": 46, "633 nm": 47, "650 nm": 47}, "permittivity_at_633_nm": {"ε1": 4.2, "ε2": 16}, "dip_in_reflectance": {"wavelength_nm": 470, "reflectance_percent": 45}, "interband_ε2": {"0.5 eV": 52, "0.75 eV": 32, "1 eV": 30, "1.25 eV": 23, "1.5 eV": 19, "2 eV": 16, "3 eV": 16, "5 eV": 8.2}, "colour_CIELAB": {"L*": 74, "a*": 1, "b*": 0, "C*": 1}, "sunlight_absorbed_by_an_opaque_piece_percent": 47, "daylight_through_a_10_nm_film_percent": 28, "width_of_hyperbolic_range_eV": 0.0, "absorption_of_a_small_sphere_in_water_um2_per_um3": {"400 to 700 nm": 13, "700 to 1350 nm": 6.4}, "mean_interband_ε2_from_800_to_2500_nm": 29}, "ground_state": {"method": "r²SCAN", "program": "dft", "energy_above_hull_meV_per_atom": 43, "magnetic_order": "none"}, "notes_on_the_results": {"notes": ["The free electrons' plasma energy is 3.70 eV (4.2 nearly perpendicular to the bc plane, 3.7 along b and 3.2 at 5° from c). The plasmon is given for light polarised in the direction in which the crystal conducts best. That polarisation's ε₁ first rises through zero at 1.49 eV, but with an ε₂ of 14 that is too damped to count as a plasmon. The lowest zero that is sharp, or has little loss, is the plasmon at 10.43 eV.", "For light polarised in the direction in which the crystal conducts best, the ε₂ of the transitions between bands is already over 1 at 0.3 eV, the lowest energy that is looked at, so no onset is given. A clear window, in which it stays under 1 just above the plasmon, is looked for only where the plasmon lies under 5 eV.", "At 633 nm, depending on the polarisation, the reflectance runs from 44 to 51%, a contrast of 7 points.", "The absorption of a small sphere of it in water has no strong, clear peak between 0.5 and 5 eV, but rises to 65 μm² per μm³ by 5 eV. The sphere's plasmon needs ε₁ near −3.5 and a small ε₂.", "From 0.75 eV to 1.79 eV, ε₁ is negative for one polarisation and positive for another, and that is the widest of several such stretches. But to count as hyperbolic it has to be larger in size than ε₂ in both, and no such range is 0.05 eV wide. Within that stretch it comes nearest at 0.93 eV, where ε is −8.2 + 24i at 21° from a and 10 + 31i along b."]}, "run_times": {"this_property": ["r²SCAN single point with independent-particle optics (7 atoms, 576 k-points, 119 bands, k·p interpolation between the k-points): 2.4 min on 4 vCPUs (AMD EPYC)."]}}